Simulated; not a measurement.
{"material": "amorphous Ti₀.₉P₀.₁O₂.₀₅ on InP", "family": "amorphous insulators on silicon, germanium and other cubic channels", "design": {"channel": "InP", "host": "Ti", "guest": "P", "share": 0.1, "nitrogen": 0}, "what": "one cell of amorphous Ti₀.₉P₀.₁O₂.₀₅", "formula": "Ti31O72P4", "method": "Quenched from the melt with the learned potential PET-MAD, which also gave the vibrations, and relaxed with its cell in r²SCAN (our DFT code). The gap with vibrations is from one snapshot, so its difference from the gap at rest is noisy. A gap is at Γ. It passes over one filled level for every 20 anions, and up to as many empty ones that are spread over fewer than ten atoms. The number of empty levels that are passed over is 0 in r²SCAN, 0 in HSE06, and in dielectric-dependent PBE0 0 at rest and 3 in the snapshot. So those four gaps may not all end on the same level. With no empty level passed over in each, and the same filled ones, the gaps would be 3.41, 4.61, 5.24 and 4.82 eV. Our DFT code is version 0.2.0, and VASP is version 6.6.1, in our patched build r10. PET-MAD gives forces in two ways, as the gradient of its energy and by a quicker direct prediction, which needn't agree with it. This cell was quenched with the gradient, and the glasses in the method's own check against measurements with the direct forces. The optical permittivity is from r²SCAN in VASP.", "check_against_measurements": {"summary": "This method failed its check, against internal photoemission from one group on 12 channels and photoemission from seven groups on silicon. Between channels, a change in the insulator's conduction edge over the channel's valence edge was 0.68 eV off (root mean square), where 0.5 was allowed and predicting no change gives 0.70. A change of insulator was 0.69 eV off for electrons, against 0.64, and 0.87 for holes, against 0.92. Without silica, both were about twice as far off as predicting no change. Against internal photoemission, the conduction edges of insulators other than silica lay 0.5 eV too low on silicon, on average, and 0.5 eV too high on germanium. Barriers for holes were 0.7 eV too high on average, and Al₂O₃'s and HfO₂'s on silicon 0.9 to 2.3 eV too high. Nine of the alloy channels weren't compared, SiGe among them. The channel's gap, which the barrier for electrons subtracts, is unchecked, as are the density, the permittivity and the bonds.", "properties": {}}, "caveats": ["By our own rule, a cell is partly crystallised if its cations' strongest Bragg peak is over half a perfect crystal's. Glassy ones have 0.15 to 0.4 of it, and some lie between.", "The hybrid's gaps of these glasses can miss those of real films by about 2 eV either way. Silica's is 9.9 eV against a measured 8.9 (Afanas'ev and Stesmans, 2000)."], "quench_ps": 14.7, "partly_crystallised": false, "density_g_cm3": 3.073, "optical_permittivity_zz": 4.247, "gap_ev": {"r2scan": 3.406, "hse06": 4.612, "dielectric_dependent_pbe0": 5.239, "dielectric_dependent_pbe0_with_vibrations": 4.992}, "cations": {"P": {"anions_around": 4.0, "median_bond_angstrom": 1.538}, "Ti": {"anions_around": 5.226, "median_bond_angstrom": 1.906}}, "largest_force_left_ev_angstrom": 0.251, "structure_from_learned_potential": {"lattice_angstrom": [[11.596, 0.0, 0.0], [0.0, 11.596, 0.0], [0.0, 0.0, 11.596]], "sites_fractional": [["O", 0.2433, 0.7555, 0.734], ["O", 0.0406, 0.3836, 0.2061], ["O", 0.5329, 0.2599, 0.8628], ["O", 0.6679, 0.3973, 0.0189], ["O", 0.3132, 0.7684, 0.1431], ["O", 0.1188, 0.7758, 0.2276], ["O", 0.7764, 0.1652, 0.0754], ["Ti", 0.5411, 0.5742, 0.8197], ["Ti", 0.4926, 0.6475, 0.5913], ["O", 0.3512, 0.2018, 0.2587], ["Ti", 0.3354, 0.4561, 0.9827], ["O", 0.3428, 0.2533, 0.7083], ["O", 0.1492, 0.8027, 0.9882], ["Ti", 0.0567, 0.3698, 0.0535], ["Ti", 0.3793, 0.9117, 0.4773], ["O", 0.882, 0.422, 0.738], ["Ti", 0.2456, 0.8534, 0.2657], ["O", 0.5913, 0.245, 0.1704], ["O", 0.9679, 0.6182, 0.363], ["O", 0.1902, 0.5477, 0.4211], ["Ti", 0.711, 0.2251, 0.5412], ["Ti", 0.9327, 0.7171, 0.4791], ["Ti", 0.4506, 0.7011, 0.0795], ["O", 0.4882, 0.4652, 0.6297], ["O", 0.6722, 0.471, 0.7966], ["O", 0.982, 0.9925, 0.1339], ["Ti", 0.0253, 0.0553, 0.7725], ["O", 0.3371, 0.6112, 0.5515], ["O", 0.0502, 0.77, 0.562], ["O", 0.2234, 0.1789, 0.4829], ["P", 0.9412, 0.3095, 0.697], ["O", 0.1929, 0.3946, 0.9759], ["O", 0.5625, 0.0873, 0.9987], ["O", 0.4753, 0.3783, 0.3687], ["Ti", 0.11, 0.7086, 0.698], ["O", 0.5175, 0.8402, 0.0658], ["Ti", 0.0021, 0.2499, 0.3353], ["O", 0.1005, 0.9138, 0.8135], ["O", 0.7156, 0.4306, 0.5426], ["P", 0.2349, 0.5277, 0.5441], ["O", 0.1439, 0.1276, 0.7075], ["O", 0.0346, 0.3772, 0.4156], ["O", 0.7372, 0.0694, 0.5394], ["Ti", 0.5565, 0.4178, 0.496], ["Ti", 0.874, 0.9106, 0.0284], ["Ti", 0.2722, 0.1004, 0.3533], ["P", 0.1824, 0.9085, 0.9206], ["O", 0.8213, 0.8426, 0.1656], ["O", 0.5242, 0.8991, 0.8196], ["O", 0.6442, 0.7958, 0.3289], ["Ti", 0.1058, 0.0745, 0.1289], ["O", 0.8638, 0.257, 0.2619], ["Ti", 0.3879, 0.846, 0.7581], ["Ti", 0.2078, 0.2484, 0.621], ["O", 0.3642, 0.9319, 0.634], ["O", 0.0607, 0.3301, 0.648], ["O", 0.0369, 0.597, 0.0217], ["O", 0.8594, 0.2541, 0.6084], ["O", 0.0423, 0.2092, 0.0487], ["O", 0.923, 0.7758, 0.9653], ["O", 0.957, 0.2206, 0.7973], ["O", 0.917, 0.3677, 0.9805], ["Ti", 0.1742, 0.6796, 0.1087], ["Ti", 0.7648, 0.8869, 0.2974], ["O", 0.1428, 0.5653, 0.6327], ["O", 0.955, 0.1226, 0.4323], ["O", 0.735, 0.9227, 0.9661], ["O", 0.639, 0.631, 0.6723], ["O", 0.385, 0.8002, 0.3467], ["O", 0.9432, 0.0007, 0.6545], ["Ti", 0.7728, 0.4245, 0.9169], ["Ti", 0.6296, 0.2313, 0.9901], ["O", 0.4488, 0.6881, 0.7462], ["O", 0.8407, 0.5805, 0.9275], ["O", 0.7562, 0.2549, 0.8835], ["O", 0.4057, 0.3926, 0.1056], ["O", 0.572, 0.2687, 0.6047], ["O", 0.544, 0.6324, 0.9574], ["O", 0.3149, 0.6065, 0.0143], ["Ti", 0.5195, 0.7097, 0.3521], ["O", 0.2313, 0.9356, 0.4145], ["O", 0.7317, 0.0378, 0.2859], ["Ti", 0.7279, 0.1887, 0.2446], ["O", 0.2629, 0.4023, 0.5636], ["Ti", 0.8867, 0.1935, 0.965], ["O", 0.4263, 0.4575, 0.8447], ["O", 0.9259, 0.0439, 0.9176], ["O", 0.416, 0.0452, 0.4141], ["O", 0.1661, 0.0242, 0.9831], ["O", 0.6793, 0.2515, 0.394], ["Ti", 0.5793, 0.9386, 0.96], ["Ti", 0.7597, 0.5269, 0.655], ["Ti", 0.8814, 0.0174, 0.5123], ["Ti", 0.4555, 0.3084, 0.2291], ["O", 0.1196, 0.1634, 0.2695], ["P", 0.9525, 0.6498, 0.9337], ["O", 0.3102, 0.9067, 0.8868], ["O", 0.008, 0.6572, 0.8134], ["O", 0.4988, 0.7847, 0.5206], ["O", 0.8542, 0.6327, 0.5822], ["O", 0.2375, 0.9987, 0.2049], ["O", 0.8651, 0.8665, 0.4307], ["Ti", 0.0721, 0.5052, 0.3223], ["O", 0.5539, 0.5797, 0.4477], ["Ti", 0.4746, 0.3234, 0.7362], ["O", 0.1684, 0.5567, 0.1998], ["O", 0.5016, 0.6402, 0.212]]}, "structure_after_r2scan": {"lattice_angstrom": [[11.724, -0.139, 0.255], [-0.139, 11.173, -0.182], [0.255, -0.182, 11.393]], "sites_fractional": [["O", 0.2673, 0.8116, 0.637], ["O", 0.9928, 0.3742, 0.2178], ["O", 0.5202, 0.2588, 0.8787], ["O", 0.6741, 0.4152, 0.0255], ["O", 0.3071, 0.7483, 0.1618], ["O", 0.1098, 0.7536, 0.2305], ["O", 0.7997, 0.1913, 0.1093], ["Ti", 0.5447, 0.5751, 0.8206], ["Ti", 0.4912, 0.642, 0.5964], ["O", 0.342, 0.202, 0.2554], ["Ti", 0.3316, 0.4454, 0.9684], ["O", 0.3508, 0.2498, 0.6973], ["O", 0.1723, 0.7945, 0.9865], ["Ti", 0.057, 0.3975, 0.062], ["Ti", 0.3545, 0.9127, 0.4992], ["O", 0.8715, 0.4058, 0.7308], ["Ti", 0.2314, 0.8428, 0.2821], ["O", 0.5814, 0.255, 0.1668], ["O", 0.9521, 0.6106, 0.3652], ["O", 0.1834, 0.5534, 0.4108], ["Ti", 0.7121, 0.2278, 0.5262], ["Ti", 0.9227, 0.7206, 0.4828], ["Ti", 0.4482, 0.7018, 0.0802], ["O", 0.4964, 0.4382, 0.6063], ["O", 0.671, 0.4658, 0.7991], ["O", 0.988, 0.996, 0.1448], ["Ti", 0.0296, 0.0472, 0.7881], ["O", 0.3569, 0.5971, 0.5152], ["O", 0.0496, 0.7735, 0.5518], ["O", 0.2087, 0.1722, 0.4889], ["P", 0.9389, 0.2925, 0.6952], ["O", 0.1895, 0.385, 0.9649], ["O", 0.6008, 0.0803, 0.9976], ["O", 0.4548, 0.4136, 0.3499], ["Ti", 0.1326, 0.7453, 0.6762], ["O", 0.4962, 0.8531, 0.0656], ["Ti", 0.988, 0.2483, 0.3416], ["O", 0.1158, 0.8936, 0.8057], ["O", 0.7231, 0.4179, 0.5373], ["P", 0.2412, 0.5305, 0.5271], ["O", 0.147, 0.1267, 0.7233], ["O", 0.0331, 0.3745, 0.4267], ["O", 0.7399, 0.0657, 0.498], ["Ti", 0.5617, 0.4232, 0.4607], ["Ti", 0.8759, 0.9052, 0.0469], ["Ti", 0.2637, 0.0951, 0.3533], ["P", 0.1991, 0.9013, 0.9105], ["O", 0.8176, 0.856, 0.1952], ["O", 0.5507, 0.8956, 0.8093], ["O", 0.6268, 0.8188, 0.3462], ["Ti", 0.1095, 0.0822, 0.1269], ["O", 0.8272, 0.2491, 0.3475], ["Ti", 0.4226, 0.8633, 0.7295], ["Ti", 0.2079, 0.2486, 0.6256], ["O", 0.4073, 0.9868, 0.6383], ["O", 0.0586, 0.3253, 0.6506], ["O", 0.0446, 0.5851, 0.0015], ["O", 0.8681, 0.2187, 0.6048], ["O", 0.0444, 0.2189, 0.0486], ["O", 0.9472, 0.7756, 0.982], ["O", 0.9521, 0.2107, 0.8017], ["O", 0.9225, 0.3791, 0.9832], ["Ti", 0.1748, 0.6704, 0.1028], ["Ti", 0.7506, 0.9122, 0.3254], ["O", 0.1715, 0.5878, 0.6321], ["O", 0.9777, 0.0988, 0.4275], ["O", 0.742, 0.8858, 0.9776], ["O", 0.6331, 0.6259, 0.6753], ["O", 0.3734, 0.7987, 0.3645], ["O", 0.9467, 0.9904, 0.6723], ["Ti", 0.7794, 0.4276, 0.9167], ["Ti", 0.6209, 0.2437, 0.99], ["O", 0.4357, 0.6772, 0.7479], ["O", 0.8532, 0.5888, 0.9052], ["O", 0.7579, 0.2534, 0.8972], ["O", 0.401, 0.3892, 0.0911], ["O", 0.6055, 0.232, 0.6411], ["O", 0.5517, 0.6437, 0.9593], ["O", 0.317, 0.602, 0.0069], ["Ti", 0.5104, 0.7147, 0.3563], ["O", 0.2107, 0.9307, 0.428], ["O", 0.6908, 0.0477, 0.2697], ["Ti", 0.7107, 0.2017, 0.251], ["O", 0.255, 0.3999, 0.5504], ["Ti", 0.8944, 0.2005, 0.9802], ["O", 0.4315, 0.4535, 0.8325], ["O", 0.9258, 0.0381, 0.935], ["O", 0.3955, 0.0419, 0.4111], ["O", 0.1754, 0.0219, 0.9723], ["O", 0.6195, 0.269, 0.402], ["Ti", 0.5954, 0.9262, 0.9593], ["Ti", 0.7572, 0.5177, 0.6558], ["Ti", 0.888, 0.03, 0.5296], ["Ti", 0.4428, 0.316, 0.222], ["O", 0.1163, 0.1773, 0.2635], ["P", 0.9686, 0.6525, 0.9178], ["O", 0.3225, 0.8953, 0.8634], ["O", 0.0298, 0.6722, 0.8001], ["O", 0.4849, 0.794, 0.5512], ["O", 0.8506, 0.637, 0.5953], ["O", 0.2276, 0.9867, 0.2108], ["O", 0.8574, 0.8712, 0.4478], ["Ti", 0.0571, 0.4981, 0.3222], ["O", 0.5769, 0.5925, 0.4443], ["Ti", 0.4857, 0.3081, 0.7297], ["O", 0.1441, 0.5188, 0.1719], ["O", 0.506, 0.6472, 0.2122]]}, "run_times": ["r²SCAN and HSE06 on the channel's crystal in our DFT code (8 atoms): 28 s on 16 vCPUs (AMD EPYC).", "melt and quench of the insulator on the channel with PET-MAD, 10 runs (234 atoms): 534 to 1,505 s each on 16 vCPUs (AMD EPYC, Intel Xeon).", "r²SCAN relaxation of the stack in our DFT code, 10 runs (234 atoms): 220 to 837 s each on 16 vCPUs (AMD EPYC, Intel Xeon).", "melt, quench and vibrations of the glass with PET-MAD, on its energy's gradient, 6 runs (107 atoms): 3,587 to 3,817 s each on 4 vCPUs (AMD EPYC).", "r²SCAN relaxation of the glass in our DFT code, 6 runs (107 atoms): 147 to 732 s each on 16 vCPUs (AMD EPYC, Intel Xeon).", "levels of the glass in our DFT code, once with HSE06 and twice with dielectric-dependent PBE0, 6 runs (107 atoms): 307 to 681 s each on 16 vCPUs (AMD EPYC, Intel Xeon)."]}